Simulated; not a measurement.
{"formula": "Cu5AuGa2", "space_group": "I4/mmm", "property": "electric field gradients and quadrupole couplings", "method": {"name": "r²SCAN", "program": "dft", "known_error": "These runs use's own PAW data, which differ from the ground state's."}, "notes": ["The gradients are for atoms at rest. Vzz is the tensor's principal value of largest size. A coupling is the size of eQVzz/h, for the isotope's tabulated quadrupole moment Q (Stone, IAEA, INDC(NDS)-0833, 2021). A site's number counts its element's sites in the structure's order.", "Spin–orbit coupling is left out, which can move the gradients at and beside Au. In our tests it moved some heavy elements' by next to nothing, and Bi's in Bi₂Se₃ by over half."], "caution": "Some of these results are doubtful; see the notes after them.", "structure": {"cell": {"a": 5.363, "c": 7.268}, "sites": [["Cu", "2a", 0, 0, 0], ["Cu", "8f", 0.25, 0.25, 0.25], ["Au", "2b", 0, 0, 0.5], ["Ga", "4c", 0, 0.5, 0]], "relaxed_in": "r²SCAN", "starting_structure": "a calculated one from the Alexandria database"}, "values": {"sites": {"Cu1": {"Vzz_1e21_V_per_m2": -1.93, "asymmetry": 0.0, "isotope": "63Cu", "quadrupole_coupling_size_MHz": 10.3, "highest_NQR_line_MHz": 5.15}, "Cu2": {"Vzz_1e21_V_per_m2": -3.44, "asymmetry": 0.03, "isotope": "63Cu", "quadrupole_coupling_size_MHz": 18.3, "highest_NQR_line_MHz": 9.16}, "Au": {"Vzz_1e21_V_per_m2": -10.7, "asymmetry": 0.0, "Vzz_axis": "along c", "isotope": "197Au", "quadrupole_coupling_size_MHz": 142, "highest_NQR_line_MHz": 70.8}, "Ga": {"Vzz_1e21_V_per_m2": -0.83, "asymmetry": 0.4, "isotope": "69Ga", "quadrupole_coupling_size_MHz": 3.45, "highest_NQR_line_MHz": 1.77}}}, "ground_state": {"method": "r²SCAN", "program": "dft", "energy_above_hull_meV_per_atom": 46, "magnetic_order": "none"}, "notes_on_the_results": {"notes": ["By Löwdin's projections in the DFT code, Au's d orbitals hold 9.63 electrons, and dxy + dx²−y² − (dxz + dyz)/2 − dz² is −0.05, with z along the axis of Vzz. These counts move charge from anions to cations, so they compare only between sites with like neighbours, and to about 0.03 electron. A positive imbalance makes Vzz more positive, but uneven p orbitals, which aren't counted, often outweigh it.", "The gradient at Au is less sure than the known error says. Those of linear gold(I) were 11 to 38% too small, and those of square-planar gold(III) up to 1.9 mm/s off, most of all where the measured one is near zero.", "At Cu1, Cu2 and Ga, a coarser mesh of k-points may change the gradient by up to a quarter, or by 0.04 × 10²¹ V/m² where it is small.", "The remaining notes are on the crystal's structure and ground state.", "The crystal's relaxation began in space group I4mm with 8 atoms in the primitive cell, and ended within 0.03 Å of the higher symmetry of space group I4/mmm."]}, "run_times": {"this_property": ["r²SCAN single point with electric field gradients (8 atoms, 16×16×16 k-mesh): 55 s on 4 vCPUs (Intel Xeon).", "r²SCAN single point with electric field gradients on a coarser k-mesh as a check (8 atoms, 12×12×12 k-mesh): 55 s on 4 vCPUs (Intel Xeon).", "r²SCAN single point (8 atoms, 10×10×10 k-mesh): 41 s on 4 vCPUs (AMD EPYC).", "Together these used 10 vCPU-minutes."]}}